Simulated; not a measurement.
{"formula": "Mg5Ag4Zn", "space_group": "P4/mmm", "property": "relaxed structure and formation energy", "method": {"name": "r²SCAN", "program": "dft", "known_error": "On alloys and other crystals with few anions or none in our tests, it missed measured formation enthalpies by 0.05 eV per atom and volumes by 1.5% on average. Its competing phases and elements may have used any of our builds. Put on one zero, their energies agreed within 0.13 meV per atom in nine of ten, but about one magnetic run in fifty ended in another state."}, "notes": ["A learned potential took the relaxation's first steps, and DFT finished it. No distortion of lower symmetry was looked for, except any that an order of spins or orbitals brings, so the crystal may be unstable against one.", "The hull is built from a list of measured and predicted phases of these elements, in the same method. Most of those were relaxed by a learned potential and then loosely by DFT, which in a few left the potential's cell as it was.", "In our tests the cohesive energies of 22 transition metals missed by 0.4 eV per atom on average, and a compound carries its elements' errors in proportion.", "The states at the Fermi level are averaged over about 0.1 eV.", "A label such as Mg1 counts that element's sites, in the structure's order.", "The formation energy is relative to hcp Mg, fcc Ag and hcp Zn.", "Our list of phases has no other structure of this formula, so none was compared."], "structure": {"cell": {"a": 3.292, "c": 16.501}, "sites": [["Mg", "1a", 0, 0, 0], ["Mg", "2g", 0, 0, 0.2012], ["Mg", "2g", 0, 0, 0.4017], ["Ag", "2h", 0.5, 0.5, 0.1011], ["Ag", "2h", 0.5, 0.5, 0.3022], ["Zn", "1d", 0.5, 0.5, 0.5]], "relaxed_in": "r²SCAN", "before_relaxation": {"source": "a calculated one from the Alexandria database", "space_group": "P4/mmm", "cell": {"a": 3.299, "c": 16.947}, "sites": [["Mg", "1a", 0, 0, 0], ["Mg", "2g", 0, 0, 0.1975], ["Mg", "2g", 0, 0, 0.3963], ["Ag", "2h", 0.5, 0.5, 0.099], ["Ag", "2h", 0.5, 0.5, 0.2976], ["Zn", "1d", 0.5, 0.5, 0.5]]}}, "values": {"formation_energy_eV_per_atom": -0.185, "energy_above_hull_meV_per_atom": 12, "cohesive_energy_eV_per_atom": 2.34, "band_gap_eV": 0.0, "states_at_fermi_level_per_eV_per_atom": 0.26, "unenhanced_sommerfeld_coefficient_mJ_per_K2_per_mol_of_atoms": 0.62, "density_g_per_cm3": 5.74, "volume_Å3_per_atom": 17.89, "magnetic_order": "none", "dimensions_of_bonding": 3, "is_polar": false, "nearest_neighbours_Å": {"Mg–Zn": 2.84, "Mg–Ag": 2.85}, "neighbours": {"Mg1": "8 Ag at 2.86 Å and 6 Mg (4 at 3.29 and 2 at 3.32 Å)", "Mg2": "8 Ag at 2.86 Å and 6 Mg (4 at 3.29, 1 at 3.31 and 1 at 3.32 Å)", "Mg3": "4 Zn at 2.84 Å, 4 Ag at 2.85 Å and 6 Mg (1 at 3.25, 4 at 3.29 and 1 at 3.31 Å)", "Ag1": "8 Mg at 2.86 Å and 6 Ag (4 at 3.29, 1 at 3.32 and 1 at 3.34 Å)", "Ag2": "8 Mg (4 at 2.85 and 4 at 2.86 Å), 1 Zn at 3.26 Å and 5 Ag (4 at 3.29 and 1 at 3.32 Å)", "Zn": "8 Mg at 2.84 Å, 2 Ag at 3.26 Å and 4 Zn at 3.29 Å"}, "lowest_mixture_of_other_formulas": [{"formula": "MgAg", "space_group": "Pm-3m", "share_of_atoms": 0.7, "formation_energy_eV_per_atom": -0.211, "structure_is_from": "the Materials Project"}, {"formula": "Mg2Ag", "space_group": "Fd-3m", "share_of_atoms": 0.15, "formation_energy_eV_per_atom": -0.16, "structure_is_from": "Alexandria"}, {"formula": "MgZn2", "space_group": "P6_3/mmc", "share_of_atoms": 0.15, "formation_energy_eV_per_atom": -0.165, "structure_is_from": "the Materials Project"}], "energy_above_that_mixture_meV_per_atom": 12}, "notes_on_the_results": {"notes": ["The relaxed crystal is itself among the listed phases, one from Alexandria.", "No lower state came from starting with parallel spins."]}, "run_times": {"relaxation_and_ground_state": ["The learned potential PET-MAD, first guess at the structure, which DFT may not use (10 atoms): 13 s on 4 vCPUs (AMD EPYC).", "r²SCAN single point, 5 runs (10 atoms): from 9 s (50 k-points, spin-polarised) to 17 s (484 k-points) on 4 vCPUs (AMD EPYC), summing to 68 s.", "r²SCAN relaxation, 2 runs (10 atoms): 11 s (256 k-points, 7 steps) and 11 s (484 k-points, 5 steps) on 16 vCPUs (AMD EPYC).", "r²SCAN single point with band energies (10 atoms, 288 k-points, bands at 141 k-points): 9 s on 16 vCPUs (AMD EPYC).", "Together these used 14 vCPU-minutes."]}}